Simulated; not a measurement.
{"formula": "Hf2PdCu", "space_group": "P4/mmm", "property": "orbital make-up of the electronic states", "method": {"name": "r²SCAN, with Löwdin's projections of the states", "program": "our DFT code", "known_error": "In our tests on 61 crystals, our DFT code and VASP agreed within 0.05 eV on a centre and 1 point on a share nine times in ten, but another choice of orbitals often changes a share by 10 to 60% of itself, and typically moves a centre by 0.1 eV, or by 0.3 for an early metal's d and 0.7 for a metal's p."}, "notes": ["Our DFT code projects the states on free atoms' orbitals, made orthogonal by Löwdin's method, and our own script averages over energy, so counts and shares are approximate.", "A shell's centre is the mean energy of the middle 80% of its filled states, over all its element's atoms, and its marks are the means around their 10% and 90% points. Its count includes its share of the bonds, so a formally empty shell has one too.", "Energies are from the Fermi level, and states are counted down to −12 eV, or −17 for Hf 5d. A shell may have gaps between its marks, so its centre is a mean and needn't be a level. Weight in a distant band can pull a mark far out, and the centre too.", "Densities of states are of both spins, and are converged to about 5%, except beside narrow peaks and in dips. Those at the Fermi level are averaged over about 0.1 eV, so beside a steep edge they take in its tail.", "The rest of the states lies in shells that aren't named, such as most elements' outer s, or in no orbital, as between the atoms. Most metals' empty p shells aren't projected on, so their neighbours' counts and shares take in part of that weight.", "These states are calculated without spin–orbit coupling, which would split Hf 5d."], "structure": {"cell": {"a": 3.275, "c": 6.478}, "sites": [["Hf", "2g", 0, 0, 0.2576], ["Pd", "1c", 0.5, 0.5, 0], ["Cu", "1d", 0.5, 0.5, 0.5]], "relaxed_in": "r²SCAN", "starting_structure": "a calculated one from the Alexandria database"}, "values": {"filled_shells": {"Hf 5d": {"electrons_per_atom": 3.1, "centre_eV": -2.47, "lower_mark_eV": -5.1, "upper_mark_eV": -0.2}, "Pd 4d": {"electrons_per_atom": 9.1, "centre_eV": -4.11, "lower_mark_eV": -5.1, "upper_mark_eV": -2.5}, "Cu 3d": {"electrons_per_atom": 9.6, "centre_eV": -3.49, "lower_mark_eV": -4.2, "upper_mark_eV": -2.5}}, "states_at_the_fermi_level_per_eV_per_atom": 0.91, "mean_states_per_eV_per_atom_in_ranges_from_the_fermi_level": {"−1.5 to 0 eV": 0.69, "−0.3 to 0 eV": 0.88, "0 to 0.3 eV": 0.77, "0 to 1.5 eV": 0.87}, "shares_at_the_fermi_level_percent": {"Hf 5d": 74, "Cu 3d": 8, "Pd 4d": 6, "the rest": 12}, "states_at_the_fermi_level_per_eV_per_atom_of_its_element": {"Hf 5d": 1.35, "Pd 4d": 0.22, "Cu 3d": 0.27}}, "ground_state": {"method": "r²SCAN", "program": "our DFT code", "energy_above_hull_meV_per_atom": 86, "magnetic_order": "none"}, "notes_on_the_results": {"notes": ["Within 1.5 eV of the Fermi level the density of states, per eV and atom and averaged over about 0.1 eV, is highest (1.30) at +1.25 eV. Within 1.5 eV of the Fermi level it is lowest (0.32) at +0.90 eV."]}, "run_times": {"this_property": ["Our DFT code, r²SCAN single point with density of states (4 atoms, 726 k-points, 4,000-point k-mesh for the density of states): 25 s on 4 vCPUs (AMD EPYC)."]}}